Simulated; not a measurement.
{"formula": "CsGdSiS4", "space_group": "P2_12_12_1", "property": "a calculation that gave no result", "of": {"calculation": "magnetocrystalline anisotropy", "settings": {"functional": "r2SCAN", "self-consistent": true}}, "method": {"name": "magnetocrystalline anisotropy, for the crystal as relaxed in r²SCAN+rVV10", "program": "dft"}, "notes": ["The remaining notes are on the crystal's structure and ground state.", "The gap in r²SCAN+rVV10 is typically 20 to 30% too narrow, by our tests.", "r²SCAN+rVV10 can choose the wrong magnetic order, or give one to a crystal that really has none."], "caution": "The crystal's structure or ground state is in some doubt; see the notes after the results.", "structure": {"cell": {"a": 6.348, "b": 6.689, "c": 17.59}, "sites": [["Cs", "4a", -0.0025, 0.01, 0.032], ["Gd", "4a", 0.2076, 0.5178, 0.7279], ["Si", "4a", 0.2106, 0.0193, 0.3343], ["S", "4a", 0.0531, 0.515, 0.0939], ["S", "4a", 0.0682, 0.748, 0.8553], ["S", "4a", 0.1052, 0.2457, 0.8465], ["S", "4a", 0.1134, 0.0696, 0.2205]], "relaxed_in": "r²SCAN+rVV10", "starting_structure": "a measured one from the Crystallography Open Database"}, "ground_state": {"method": "r²SCAN+rVV10", "program": "dft", "energy_above_hull_meV_per_atom": 0, "magnetic_order": "antiferromagnetic", "kind_of_order_is_decided_in_this_method": false}, "notes_on_the_results": {"notes": ["The anisotropy is not settled, since the spins' response to spin–orbit coupling comes out unstable. An unstable response may be the method's fault, or the calculated collinear order may be no minimum.", "The remaining notes are on the crystal's structure and ground state.", "Learned potentials relaxed some other structures of this formula and put them higher, and DFT didn't calculate them, so one may still be lower.", "The magnetic order is undecided, since the lowest states are too close to rank with confidence.", "The gap depends on the order: in r²SCAN+rVV10 and on the same k-points, another state, with a net moment of 3.5 μB per formula unit, has a gap that is 0.07 eV narrower."]}, "run_times": {"this_calculation": ["r²SCAN single point with force-theorem magnetic anisotropy, stopped by an error, 3 runs (28 atoms, 18 k-points, spin-polarised): 3.6 to 5.6 min each on 16 vCPUs (AMD EPYC), summing to 14 min."]}}